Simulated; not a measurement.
{"formula": "Fe2PS3", "space_group": "Pm", "property": "Bader charges", "method": {"name": "r²SCAN, with Bader's analysis of the density", "program": "our DFT code", "known_error": "In our tests on over 100 crystals, our DFT code's and VASP's mean charges of an element differed by 0.01 e in the median, and by about 0.3 e at most, in perchlorates, where our DFT code's match a calculation with all the electrons."}, "notes": ["Sites are numbered by element in the order of the structure's list, and are given only where an element's atoms differ by 0.05 e or more.", "A Bader charge is not an oxidation state: in a salt it's usually smaller, and in an alloy it also counts how the atoms share the space.", "Our own script averages the atoms' charges, and gives any maximum of the density on a bond between two like atoms of a non-metal or metalloid to those atoms.", "Electrons between the atoms, as in an electride, count as an atom's unless the density has a maximum there.", "The remaining notes are on the crystal's structure and ground state.", "Without a U, r²SCAN can turn an insulating sulfide or selenide with moments into a metal, as r²SCAN did GaV₄S₈ in our tests, though most such metals had no gap in HSE06 either.", "r²SCAN can give a metal moments that are too large, or that the real one lacks, and can choose the wrong order."], "values": {"mean_charges_e": {"Fe": 0.73, "P": 0.04, "S": -0.5}, "charges_of_unlike_sites_e": {"S1": -0.67, "S2": -0.42, "S3": -0.42}, "mean_basin_volumes_Å3": {"Fe": 9.3, "P": 14.9, "S": 16.0}}, "structure": {"cell": {"a": 4.535, "b": 3.284, "c": 5.467, "beta": 90.93}, "sites": [["Fe", "1a", 0, 0, 0], ["Fe", "1b", 0.4994, 0.5, 0.4999], ["P", "1a", 0.8105, 0, 0.37], ["S", "1a", 0.1818, 0, 0.6227], ["S", "1b", 0.2986, 0.5, 0.1231], ["S", "1b", 0.6975, 0.5, 0.8774]], "relaxed_in": "r²SCAN", "starting_structure": "a calculated one from the Open Quantum Materials Database"}, "ground_state": {"method": "r²SCAN", "program": "our DFT code", "energy_above_hull_meV_per_atom": 26, "magnetic_order": "antiferromagnetic"}, "run_times": {"this_property": ["Our DFT code, r²SCAN single point with Bader charges (12 atoms, 528 k-points, spin-polarised): 39 s on 16 vCPUs (AMD EPYC)."]}}